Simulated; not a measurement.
{"formula": "Rb2Si2O5", "space_group": "C2/c", "property": "relaxed structure and formation energy", "method": {"name": "r²SCAN", "program": "dft", "known_error": "On oxides and halides in our tests, it missed measured formation enthalpies by 0.07 eV per atom and volumes by 1% on average. Its competing phases and elements may have used any of our builds. Put on one zero, their energies agreed within 0.13 meV per atom in nine of ten, but about one magnetic run in fifty ended in another state."}, "notes": ["A learned potential took the relaxation's first steps, and DFT finished it. No distortion of lower symmetry was looked for, except any that an order of spins or orbitals brings, so the crystal may be unstable against one.", "The hull is built from a list of measured and predicted phases of these elements, in the same method. Most of those were relaxed by a learned potential and then loosely by DFT, which in a few left the potential's cell as it was.", "A label such as Rb1 counts that element's sites, in the structure's order.", "The formation energy is relative to bcc Rb, diamond Si and O₂ molecules.", "The gap in r²SCAN is typically 20 to 30% too narrow, by our tests."], "caution": "Some of these results are doubtful; see the notes after them.", "values": {"formation_energy_eV_per_atom": -2.718, "energy_above_hull_meV_per_atom": 10, "cohesive_energy_eV_per_atom": 5.5, "band_gap_eV": 4.76, "gap_is_direct": true, "least_direct_gap_eV": 4.76, "density_g_per_cm3": 3.24, "volume_Å3_per_atom": 17.49, "magnetic_order": "none", "dimensions_of_bonding": 3, "is_polar": false, "nearest_neighbours_Å": {"Si–O": 1.57, "Rb–O": 2.74}, "neighbours": {"Rb1": "8 O at 2.74 to 3.47 Å [1 more O at 3.80 Å]", "Rb2": "7 O at 2.76 to 3.53 Å and 2 Si at 3.53 and 3.63 Å [2 more O at 3.69 to 3.75 Å]", "Si1 and Si2": "4 O at 1.57 to 1.65 Å [SiO₄ tetrahedron, angles 103 to 117°]", "O1, O2 and O6": "2 Si at 1.64 to 1.65 Å (139 to 148° apart) and 2 Rb at 2.96 to 3.22 Å", "O3": "1 Si at 1.57 Å and 4 Rb (3 at 2.74 to 3.06 and 1 at 3.53 Å)", "O4": "2 Si at 1.63 Å (168° apart) and 2 Rb at 3.29 and 3.30 Å", "O5": "1 Si at 1.57 Å and 4 Rb (2 at 2.76 to 2.77 and 2 at 3.14 to 3.47 Å)"}, "shortest_distances_of_other_pairs_Å": {"Si–Si": 3.09, "Rb–Si": 3.52, "Rb–Rb": 3.87}, "lowest_mixture_of_other_formulas": [{"formula": "Rb4Si3O8", "space_group": "P-1", "share_of_atoms": 0.606, "formation_energy_eV_per_atom": -2.643, "structure_is_by_analogy": true}, {"formula": "Rb6Si10O23", "space_group": "Amm2", "share_of_atoms": 0.394, "formation_energy_eV_per_atom": -2.828, "structure_is_from": "the Materials Project"}], "energy_above_that_mixture_meV_per_atom": -2}, "measured": ["Measured on Rb2Si2O5 (amorphous): density 3.275 g/cm³.", "Measured on Rb2Si2O5 (phase not stated): formation enthalpy -587.5 kcal/mol (298 K).", "Measured on Rb2Si2O5 (phase not stated): formation enthalpy -564.7 kcal/mol (single crystal, 298 K)."], "structure": {"cell": {"a": 10.142, "b": 8.417, "c": 14.752, "beta": 89.79}, "sites": [["Rb", "8f", 0.0799, 0.1132, 0.1038], ["Rb", "8f", 0.1512, 0.4004, 0.5727], ["Si", "8f", 0.1142, 0.2056, 0.8191], ["Si", "8f", 0.1394, 0.4122, 0.2941], ["O", "4e", 0, 0.3482, 0.25], ["O", "4e", 0, 0.8632, 0.25], ["O", "8f", 0.0814, 0.1684, 0.9211], ["O", "8f", 0.1307, 0.3943, 0.7959], ["O", "8f", 0.1683, 0.3349, 0.3888], ["O", "8f", 0.2466, 0.3767, 0.2127]], "relaxed_in": "r²SCAN", "before_relaxation": {"source": "a calculated one from the Materials Project", "space_group": "C2/c", "cell": {"a": 10.3, "b": 8.317, "c": 14.743, "beta": 90.32}, "sites": [["Rb", "8f", 0.0846, 0.127, 0.0992], ["Rb", "8f", 0.1632, 0.3893, 0.5859], ["Si", "8f", 0.1213, 0.1823, 0.8144], ["Si", "8f", 0.1298, 0.4256, 0.3058], ["O", "4e", 0, 0.3649, 0.25], ["O", "4e", 0, 0.8788, 0.25], ["O", "8f", 0.1124, 0.1166, 0.9141], ["O", "8f", 0.1247, 0.3781, 0.8066], ["O", "8f", 0.1407, 0.3478, 0.4027], ["O", "8f", 0.2483, 0.381, 0.2371]]}}, "notes_on_the_results": {"notes": ["The crystal's relaxation moved far from the starting structure.", "Through its 4 O, each Si shares corners with 3 Si (Si–O–Si 139 to 168°). That count leaves out Rb.", "The crystal lies 10 meV per atom above another structure of this formula, one built by analogy with a form of Cs₂Si₂O₅, in space group P2_1/c. That structure has a formation energy of −2.729 eV per atom and 17.3 Å³ per atom, and is listed with 72 atoms in its primitive cell. On its own mesh of k-points, that structure's gap is 4.9 eV in r²SCAN.", "No moments survive from a start with parallel spins.", "The band gap is direct, at Γ."]}, "run_times": {"relaxation_and_ground_state": ["The learned potential PET-MAD, first guess at the structure, which DFT may not use (36 atoms): 16 s on 4 vCPUs (AMD EPYC).", "r²SCAN single point, 2 runs (36 atoms): 8 s (16 k-points, spin-polarised) and 16 s (75 k-points) on 16 vCPUs (AMD EPYC).", "r²SCAN relaxation (36 atoms, 16 k-points, 10 steps): 20 s on 16 vCPUs (AMD EPYC).", "r²SCAN single point with band energies, 2 runs (36 atoms, 16 k-points): 9 s (bands at 5 k-points) and 16 s (bands at 50 k-points) on 16 vCPUs (AMD EPYC).", "Together these used 19 vCPU-minutes."]}}